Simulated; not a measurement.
{"formula": "KPaS3", "space_group": "R-3", "property": "spin–orbit splittings at the band edges", "method": {"name": "r²SCAN with spin–orbit coupling", "program": "dft", "known_error": "In our tests on 11 semiconductors with no atom heavier than tellurium, r²SCAN's split-off energies were typically 5% under the measured ones (in Carrier and Wei, arXiv:cond-mat/0403409), while its gaps are usually too narrow, and its spin splittings have had only one test against measurement (Sakano et al., arXiv:1205.3005)."}, "notes": ["The bands, and so the gap, were made self-consistent with spin–orbit coupling, with no atom moved.", "The crystal has an inversion, which with time reversal keeps every level twofold, so no band's spins are split.", "Coordinates of k are in the reciprocal axes of the conventional cell.", "The remaining notes are on the crystal's structure and ground state.", "Few compounds of Pa have been made, so a missing competing phase is likelier than usual.", "The gap in r²SCAN+rVV10 is typically 20 to 30% too narrow, by our tests.", "With spin–orbit coupling a gap in r²SCAN+rVV10 is usually too narrow, so it needn't be nearer the real one than the gap without."], "caution": "The crystal's structure or ground state is in some doubt; see the notes after the results.", "values": {"r²SCAN_gap_without_the_coupling_eV": 2.11, "r²SCAN_gap_with_the_coupling_eV": 1.92, "valence_top_at": "Γ", "conduction_bottom_at": "near k = (0.67, −0.33, 0.25)", "valence_spin_splitting_meV": 0, "valence_spin_splitting_coefficient_α_eV_Å": 0, "conduction_spin_splitting_meV": 0, "conduction_spin_splitting_coefficient_α_eV_Å": 0}, "structure": {"cell": {"a": 7.087, "c": 20.425}, "sites": [["K", "6c", 0, 0, 0.1355], ["Pa", "6c", 0, 0, 0.3369], ["S", "18f", 0.0071, 0.4024, 0.926]], "relaxed_in": "r²SCAN+rVV10", "starting_structure": "a guess, made by putting other elements into another crystal's structure, and relaxing or resizing it with learned potentials"}, "ground_state": {"method": "r²SCAN+rVV10", "program": "dft", "energy_above_hull_meV_per_atom": 0, "magnetic_order": "none"}, "notes_on_the_results": {"notes": ["Without the coupling, neither edge is a threefold level that lies clear of the other bands, so no split-off energy is given.", "The remaining notes are on the crystal's structure and ground state.", "Learned potentials relaxed some other structures of this formula and put them higher, and DFT didn't calculate them, so one may still be lower."]}, "run_times": {"this_property": ["r²SCAN single point, 2 runs (10 atoms): 4 s (50 k-points) and 20 s (162 k-points) on 4 vCPUs.", "r²SCAN single point with band energies, 3 runs (10 atoms, 50 k-points): from 8 s (bands at 26 k-points) to 19 s (bands at 37 k-points) on 4 vCPUs, summing to 41 s.", "r²SCAN+SOC single point with band energies (10 atoms, 50 k-points, with a search for the band edges over many further k-points): 6 s on 16 vCPUs (AMD EPYC).", "Together these used 5.9 vCPU-minutes."]}}